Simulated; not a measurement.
{"formula": "V", "space_group": "P6_3/mmc", "property": "optical response and colour of a metal", "method": {"name": "r²SCAN", "program": "dft", "known_error": "In our tests on 21 metals, its reflectance near 633 nm missed the measured one by 4 percentage points in the median, but by 19 to 28 in copper, TiN and AuAl₂, and in an earlier test by 38 in VN."}, "notes": ["The spectrum is that of independent particles, without local fields or spin–orbit coupling. The free electrons' damping isn't calculated, but taken as 0.1 eV. The transitions between bands are smeared by 0.1 eV, and their lifetimes, which would smooth peaks and dips, are left out.", "A reflectance is a flat surface's at normal incidence, and the colour is that of its mirror reflection in daylight. They and ε are means over polarisations. The film is free-standing and has that mean ε, and the sunlight is AM1.5G. The sphere is far smaller than the wavelength, and a value for a range is a mean over photon energy. The dip is the lowest clear local minimum from 390 to 750 nm, and its place is only rough.", "The lowest plasmon is taken as the first energy at which ε₁ rises through zero with an ε₂ under 2, or under 5 if that zero is sharp. The strongest peak of energy loss can lie far higher. Over 8 eV ε₁ often grazes zero, so the plasmon can be many eV wide, and another zero could have counted. Its energy hasn't been tested against measurement."], "structure": {"cell": {"a": 4.929, "c": 7.74}, "sites": [["V", "2a", 0, 0, 0], ["V", "4f", "1/3", "2/3", 0.0623], ["V", "6h", 0.8284, 0.6568, 0.25]], "relaxed_in": "r²SCAN", "starting_structure": "a calculated one from the Alexandria database"}, "values": {"unscreened_plasma_energy_of_free_electrons_eV": 2.45, "least_unscreened_plasma_energy_over_polarisations_eV": 2.11, "polarisation_of_plasmon_and_onset": "across c", "lowest_plasmon_eV": 11.22, "interband_onset_eV": null, "reflectance_percent": {"450 nm": 55, "550 nm": 63, "633 nm": 67, "650 nm": 67}, "permittivity_at_633_nm": {"ε1": -7.9, "ε2": 39}, "dip_in_reflectance": {"wavelength_nm": 470, "reflectance_percent": 55}, "interband_ε2": {"0.5 eV": 68, "0.75 eV": 58, "1 eV": 62, "1.25 eV": 58, "1.5 eV": 54, "2 eV": 37, "3 eV": 28, "5 eV": 8.7}, "plasmonic_quality_−ε1/ε2_at_633_nm": 0.2, "colour_CIELAB": {"L*": 83, "a*": 2, "b*": 7, "C*": 7}, "sunlight_absorbed_by_an_opaque_piece_percent": 36, "daylight_through_a_10_nm_film_percent": 14, "width_of_hyperbolic_range_eV": 0.0, "absorption_of_a_small_sphere_in_water_um2_per_um3": {"400 to 700 nm": 9.2, "700 to 1350 nm": 2.4}, "mean_interband_ε2_from_800_to_2500_nm": 59}, "measured": ["Measured on V (Im-3m): plasma energy 4.9 eV (295 K, Drude fit).", "Measured on V (Im-3m): plasma energy 5.29 eV (from infrared Drude fit, optical)."], "ground_state": {"method": "r²SCAN", "program": "dft", "energy_above_hull_meV_per_atom": 96, "magnetic_order": "none"}, "notes_on_the_results": {"notes": ["The free electrons' plasma energy is 2.45 eV (2.6 across c and 2.1 along c). The plasmon is given for light polarised across c, where the crystal conducts best. That polarisation's ε₁ first rises through zero at 0.49 eV, but with an ε₂ of 80 that is too damped to count as a plasmon. The lowest zero that is sharp, or has little loss, is the plasmon at 11.22 eV.", "Up to 8 eV, the mean ε₂ of the transitions between bands has a local peak of 30 at 3.3 eV. For light polarised across c, the ε₂ of the transitions between bands is already over 1 at 0.3 eV, the lowest energy that is looked at, so no onset is given. A clear window, in which it stays under 1 just above the plasmon, is looked for only where the plasmon lies under 5 eV.", "At 633 nm, depending on the polarisation, it reflects 66% across c and 69% along c, a contrast of 3 points.", "The absorption of a small sphere of it in water has no strong, clear peak between 0.5 and 5 eV, but rises to 36 μm² per μm³ by 5 eV. The sphere's plasmon needs ε₁ near −3.5 and a small ε₂.", "From 2.98 eV to 3.36 eV, ε₁ is negative for one polarisation and positive for another, and that is the widest of several such stretches. But to count as hyperbolic it has to be larger in size than ε₂ in both, and no such range is 0.05 eV wide. Within that stretch it comes nearest at 3.20 eV, where ε is 4.1 + 27i across c and −6.5 + 32i along c.", "The remaining notes are on the crystal's structure and ground state.", "The crystal lies 96 meV per atom above another structure of this formula, a measured one (COD 4302557) in space group Im-3m."]}, "run_times": {"this_property": ["r²SCAN single point with independent-particle optics (12 atoms, 486 k-points, 191 bands, k·p interpolation between the k-points): 2.7 min on 4 vCPUs (Intel Xeon)."]}}